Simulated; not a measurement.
{"formula": "MgRhSi", "space_group": "P4/nmm", "property": "plasma frequency and Fermi velocity", "method": {"name": "r²SCAN", "program": "The DFT code and BoltzTraP2 26.3.1", "known_error": "In our tests on 28 metals, its plasma frequencies missed the measured ones by 13% in the median and were mostly too high, most of all in the magnets Fe and FeSn, at 1.7 and 2.6 times the measured."}, "notes": ["BoltzTraP2 interpolated the bands from 196 irreducible k-points. The sums over the Fermi surface are at 300 K, without spin–orbit coupling. The plasma frequency is Drude's, unscreened. All electrons are taken to have one mean free path λ, which isn't calculated. Correlations that make electrons heavier are left out."], "caution": "The crystal's structure or ground state is in some doubt; see the notes after the results.", "values": {"plasma_frequency_eV": 4.87, "rms_fermi_velocity_1e5_m_per_s": 6.02, "resistivity_times_mean_free_path_1e-16_ohm_m2": 13.5, "lowest_plasma_frequency_eV": 4.72, "highest_plasma_frequency_eV": 4.94, "resistivity_times_mean_free_path_along_best_axis_1e-16_ohm_m2": 13.1, "resistivity_times_mean_free_path_along_worst_axis_1e-16_ohm_m2": 14.3}, "structure": {"origin_choice": 2, "cell": {"a": 3.998, "c": 6.109}, "sites": [["Mg", "2c", 0.25, 0.25, 0.3298], ["Rh", "2a", 0.75, 0.25, 0], ["Si", "2c", 0.25, 0.25, 0.7782]], "relaxed_in": "r²SCAN", "starting_structure": "a calculated one from the Open Quantum Materials Database"}, "ground_state": {"method": "r²SCAN", "program": "dft", "energy_above_hull_meV_per_atom": 79, "magnetic_order": "none"}, "notes_on_the_results": {"notes": ["The plasma frequency is 4.94 eV in the ab plane and 4.72 along c, with a root mean square of 4.87. On their own k-mesh, these sums have 0.41 states per eV and atom at the Fermi level.", "The resistivity times λ is 13.1 × 10⁻¹⁶ Ω m² in the ab plane and 14.3 along c, with a harmonic mean of 13.5.", "The remaining notes are on the crystal's structure and ground state.", "The crystal lies 79 meV per atom above another structure of this formula, one from OQMD in space group Pnma."]}, "run_times": {"this_property": ["r²SCAN single point with band energies, 3 runs (6 atoms, 490 k-points): from 9 s (bands at 84 k-points) to 16 s (bands at 196 k-points) on 4 vCPUs (Intel Xeon), summing to 39 s.", "BoltzTraP2, band interpolation and Boltzmann transport, 2 runs (6 atoms, 4 bands): 7 s (84 irreducible k-points) and 9 s (196 irreducible k-points) on 4 vCPUs (AMD EPYC).", "Together these used 3.7 vCPU-minutes."]}}